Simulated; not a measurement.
{"formula": "BaMnFeP2", "space_group": "I-4m2", "property": "band gap", "method": {"name": "HSE06, without phonons or spin–orbit coupling", "program": "dft", "known_error": "In our tests on 44 magnetic insulators of 3d metals, HSE06 missed the measured gap, mostly an edge of absorption, by 0.7 eV on average, and was usually too wide."}, "notes": ["The least direct gap is taken within one spin.", "HSE06's band edges were sought on its k-mesh, at points where the ground state's bands lie at or near their edges, and where its own levels pointed to a narrower gap. So a place that symmetry doesn't fix is usually taken from those bands, and is only rough.", "HSE06 can open a false gap in a magnetic chalcogenide, pnictide or intermetallic compound of V, Cr, Fe, Co or Ni that is really a metal, or make a real gap far too wide: in one of our tests three times the measured one.", "Coordinates of k are in the reciprocal axes of the conventional cell.", "The remaining notes are on the crystal's structure and ground state.", "r²SCAN puts the magnetic metals Cr, Fe and Co too low in energy beside many of their compounds, so one that has been made can seem unstable, most of all where that element is among its competing phases.", "r²SCAN can give a metal moments that are too large, or that the real one lacks, and can choose the wrong order."], "values": {"band_gap_eV": 0.26, "gap_type": "indirect", "valence_top_at": "near k = (0.23, 0.23, 1)", "conduction_bottom_at": "zone-boundary point k = (0, 0, 1)", "least_direct_gap_eV": 0.6, "least_direct_gap_at": "zone-boundary point k = (0, 0, 1)"}, "structure": {"cell": {"a": 3.968, "c": 12.801}, "sites": [["Ba", "2a", 0, 0, 0], ["Mn", "2c", 0, 0.5, 0.25], ["Fe", "2d", 0, 0.5, 0.75], ["P", "4e", 0, 0, 0.3499]], "relaxed_in": "r²SCAN", "starting_structure": "a calculated one from the Open Quantum Materials Database"}, "ground_state": {"method": "r²SCAN", "program": "dft", "energy_above_hull_meV_per_atom": 50, "band_gap_eV": 0.0, "magnetic_order": "ferrimagnetic"}, "notes_on_the_results": {"notes": ["Both edges belong to the majority spin."]}, "run_times": {"this_property": ["HSE06 single point with band energies, 2 runs (5 atoms, 147 k-points, spin-polarised): 42 s (bands at 3 k-points) and 49 s (bands at 15 k-points) on 16 vCPUs (AMD EPYC).", "HSE06 single point (5 atoms, 147 k-points, spin-polarised): 21 s on 16 vCPUs (AMD EPYC).", "Together these used 30 vCPU-minutes."]}}